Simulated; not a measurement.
{"formula": "KCuC2", "space_group": "P4_2/mmc", "property": "band gap", "method": {"name": "HSE06, without phonons or spin–orbit coupling, but for the values that name the coupling", "program": "dft", "known_error": "In our tests on 80 compounds of Cu or Ag, HSE06 missed the measured gap by 0.35 eV on average, and was usually too narrow."}, "structure": {"cell": {"a": 4.879, "c": 7.565}, "sites": [["K", "2e", 0, 0, 0.25], ["Cu", "2b", 0.5, 0.5, 0], ["C", "4k", 0.1276, 0.5, 0.5]], "relaxed_in": "r²SCAN", "starting_structure": "a measured one from the Crystallography Open Database"}, "values": {"band_gap_eV": 3.09, "gap_type": "direct", "valence_top_at": "M", "conduction_bottom_at": "M", "least_direct_gap_eV": 3.09, "band_gap_with_spin_orbit_eV": 3.06}, "ground_state": {"method": "r²SCAN", "program": "dft", "energy_above_hull_meV_per_atom": 261, "band_gap_eV": 2.0, "magnetic_order": "none"}, "notes_on_the_results": {"notes": ["The gap with spin–orbit coupling is HSE06's, less the 0.03 eV that the coupling takes from the gap in r²SCAN on this structure."]}, "run_times": {"this_property": ["HSE06 single point with band energies (8 atoms, 75 k-points, bands at 4 k-points): 15 s on 16 vCPUs (AMD EPYC).", "r²SCAN+SOC single point with band energies (8 atoms, 75 k-points, with a search for the band edges over many further k-points): 7 s on 16 vCPUs (AMD EPYC).", "Together these used 5.9 vCPU-minutes.", "Of these, the runs added for a study of the band edges with spin–orbit coupling (methods run: r²SCAN+SOC) used 1.9 vCPU-minutes.", "A calculation may also rest on runs that weren't added for it."]}}